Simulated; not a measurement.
{"material": "amorphous In₆₃Sn₃₂Mg₅ oxide", "family": "amorphous oxide semiconductors", "design": {"base": "In", "second": "Sn", "second_percent": 32, "third": "Mg", "third_percent": 5, "fourth": null, "fourth_percent": 0}, "nominal_atomic_percent": {"In": 23.91, "Mg": 1.9, "O": 62.05, "Sn": 12.14}, "method": "The learned potential PET-MAD-S 1.6 cooled 6 melts of about 100 atoms (starting temperature 3600 to 4000 K) at 80 to 88 K/ps, with its pressure corrected to DFT's, to 45% of their starting temperature, and then to 300 K in a few ps. r²SCAN+rVV10 then relaxed each glass's atoms and volume at 0 K. Springs kept the hot anions from pairing. So fast a quench leaves more disorder than a real glass has, and the composition may really crystallise or unmix. VASP then calculated the cells in r²SCAN+rVV10 at one k-point, without spin. A cell counts as relaxed if no force is over 0.15 eV/Å. A learned potential proposes how the ions follow a strain or a field, and directions in which it slides are pinned. That can leave one cell's modulus a fifth too high. The moduli are Voigt's averages, an upper bound. Neighbours are counted within 1.32 times the cation's usual distance to its three nearest anions, and their means are over the cations. The mean bond length averages each kind of bond's median. The formation energy is from the elements' crystals and molecules, whose runs had their own cutoff and k-meshes, with no correction. The electrons' responses are plain r²SCAN's. ε∞ is from our DFT code, by perturbation theory on a 3×3×3 mesh, with the cells as VASP had relaxed them. The ions' part of κ is VASP's, with Born charges from a finite field at one k-point. The spectrum is VASP's, of independent electrons on a 3×3×3 mesh, with the empty bands raised by HSE06's shift. Tauc's line is fitted where α is 30,000 to 200,000 per cm, and no gap is given where it ends well below the cells' lowest transitions. The index is at 633 nm, from our DFT code's ε∞, with that spectrum's dispersion.", "check_against_measurements": {"summary": "Against measurements on dense films and bulk glasses of oxides and oxynitrides, this method's mean error, and its root-mean-square error in a change, were: density 1% low and 5% (45 cases); Young's modulus 18% low and 21% (29 cases); index 1% high and 3% (34 cases); dielectric constant κ 3% low and 37% (76 cases); Tauc gap 13% low and 23% (31 cases, and 1 with no value). Over amorphous materials of all sorts, they were 1% high and 2% for 50 bond lengths, and 1% high and 13% for 53 coordination numbers. No formation energy or thermal conductivity was compared. Those cases had ε∞ from VASP's finite field at one k-point, so the index and κ with our DFT code's ε∞ haven't been compared with measurements.", "properties": {"density": {"bar": "met", "least_change_taken_as_resolved": "12%"}, "Young's modulus": {"bar": "missed, with an error in a change of 21% (23% among films), against a bar of 11% and 64% for predicting no change", "least_change_taken_as_resolved": "26%"}, "refractive index": {"bar": "missed, with an error in a change of 4.1% among films, against a bar of 3.5% and 19% for predicting no change", "least_change_taken_as_resolved": "7%"}, "dielectric constant κ": {"bar": "missed, with an error in a change of 37% (45% among films), against a bar of 15% and 90% for predicting no change", "least_change_taken_as_resolved": "57%"}, "mean bond length": {"bar": "missed, with an error in a change of 2.7% among films, against a bar of 2% and 22% for predicting no change", "least_change_taken_as_resolved": "4%"}, "mean coordination number": {"bar": "missed, with an error in a change of 13% (15% among films), against a bar of 10% and 69% for predicting no change", "least_change_taken_as_resolved": "17%"}}}, "density_g_per_cm3": {"mean": 6.624, "standard_error": 0.034, "cells": 6}, "youngs_modulus_gpa": {"mean": 113.117, "standard_error": 3.836, "cells": 6}, "refractive_index": {"mean": 2.152, "standard_error": 0.003, "cells": 4}, "static_dielectric_constant": {"mean": 16.024, "standard_error": 0.466, "cells": 4}, "mean_coordination": {"mean": 5.655, "standard_error": 0.023, "cells": 6}, "mean_bond_length_angstrom": {"mean": 2.124, "standard_error": 0.002, "cells": 6}, "formation_energy_ev_per_atom": {"mean": -1.825, "standard_error": 0.004, "cells": 6}, "reuss_lower_bound_on_youngs_modulus_gpa": 98.737, "neighbours": {"In": {"O": {"number": 5.66, "median_distance_angstrom": 2.161}}, "Mg": {"O": {"number": 4.833, "median_distance_angstrom": 2.021}}, "O": {"In": {"number": 2.179, "median_distance_angstrom": 2.161}, "Mg": {"number": 0.155, "median_distance_angstrom": 2.021}, "Sn": {"number": 1.128, "median_distance_angstrom": 2.065}}, "Sn": {"O": {"number": 5.781, "median_distance_angstrom": 2.065}}}, "notes_on_the_results": {"remarks": ["HSE06's highest filled and lowest empty levels at Γ, which may be a defect's, lie 2.28, 2.25, 2.20, 2.30 eV apart in the cells. It puts the six levels on each side of the gap 1.09 eV further apart, on average, than r²SCAN does.", "No Tauc gap is given, since the fitted line ends below the cells' lowest transitions.", "The cells' own indices are 2.144, 2.152, 2.159, 2.154, and those cells' mean density is 6.638 g/cm³."]}, "run_times": ["r²SCAN response to a field in our DFT code, 4 runs (100 atoms): 27 to 32 s each on one H100."]}